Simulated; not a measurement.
{"formula": "ScGe2", "space_group": "I4_1/amd", "property": "electron–phonon coupling and superconductivity", "method": {"name": "Harmonic phonons and their coupling to the electrons by linear response in r²SCAN, without spin–orbit coupling, and then the isotropic Eliashberg equations, with an assumed μ* of 0.13, the conventional value (arXiv:cond-mat/9604124), which we take at the phonons' root mean square energy", "program": "dft", "known_error": "In our tests on 39 superconductors it gave 0.3 to 5.5 times the measured transition temperature, and typically 1.3 times, on 20 its λ was typically 1.5 times the value inferred from experiment, and a few metals that hardly superconduct, or don't, got transitions of up to 12 K."}, "notes": ["The mesh of phonons stands for a supercell 11 Å wide. The electrons' smearing of 0.4 eV, with which the phonons were calculated, can hide a weak charge-density wave. For the sums over the Fermi surface, the phonons and their coupling were interpolated onto a much denser mesh.", "Our own script gets the gap at 0 K, which is Δ and not 2Δ, from the isotropic transition by Mitrović's fit, the coherence length from that gap, and the penetration depth from λ and the plasma energy, as means over directions for a crystal without defects."], "values": {"electron_phonon_coupling_lambda": 0.53, "lambda_by_the_element_that_moves": {"Sc": 0.14, "Ge": 0.39}, "three_lowest_branches_share_of_lambda_percent": 12, "most_strongly_coupled_share_of_the_zone_that_gives_half_of_lambda_percent": 45, "superconducting_temperature_K": 1.7, "superconducting_temperature_at_other_mu_star_K": {"0.10": 2.8, "0.16": 0.96}, "superconducting_temperature_anisotropic_K": 1.8, "superconducting_temperature_by_mcmillans_formula_K": 1.9, "superconducting_temperature_by_allen_and_dynes_formula_K": 2.0, "superconducting_gap_meV": 0.26, "gap_spread_percent": 35, "london_penetration_depth_nm": 48, "coherence_length_nm": 350, "sommerfeld_coefficient_with_phonon_enhancement_mJ_per_K2_per_mol_of_formula_units": 4.2, "states_of_both_spins_at_fermi_level_per_eV_per_atom": 0.39, "plasma_energy_eV": 5.1, "root_mean_square_fermi_speed_1e6_m_per_s": 0.68, "coupling_weighted_logarithmic_mean_phonon_energy_meV": 17, "coupling_weighted_root_mean_square_phonon_energy_meV": 20, "lambda_times_mean_square_phonon_energy_meV2": 200, "phonon_energy_below_which_half_of_lambda_lies_meV": 17, "highest_phonon_energy_meV": 34}, "measured": ["Measured on ScGe2 (ZrSi2 type): superconducting temperature 1.3 K."], "structure": {"origin_choice": 2, "cell": {"a": 3.821, "c": 30.24}, "sites": [["Sc", "8e", 0, 0.25, 0.0516], ["Ge", "4a", 0, 0.75, 0.125], ["Ge", "4b", 0, 0.25, 0.375], ["Ge", "8e", 0, 0.25, 0.2223]], "relaxed_in": "r²SCAN", "starting_structure": "a calculated one from the Alexandria database"}, "ground_state": {"method": "r²SCAN", "program": "dft", "energy_above_hull_meV_per_atom": 24, "magnetic_order": "none"}, "notes_on_the_results": {"notes": ["The anisotropic transition temperature is from equations that let the gap vary over the Fermi surface, and follow the density of states away from the Fermi level. At a quarter of that temperature, the middle 90% of the states at the Fermi level have gaps of 0.23 to 0.32 meV, a spread of 35% of their mean.", "With an eighth of the points on the mesh for the Fermi surface, λ comes out within 1%, and the transition within 0.1 K. The full mesh's density of states is within 3% of the converged one. The phonons' own mesh wasn't refined. The phonons were calculated directly at none of the wavevectors that would double the primitive cell, so an instability there could be missed."]}, "run_times": {"this_property": ["r²SCAN single point, 2 runs (12 atoms): 6 s (49 k-points) and 15 s (400 k-points) on 4 vCPUs.", "r²SCAN relaxation (12 atoms, 200 k-points, 4 steps): 7 s on 16 vCPUs (AMD EPYC).", "r²SCAN DFPT electron–phonon coupling with its ground state, Boltzmann resistivity and Eliashberg equations (12 atoms, 243 k-points, 9-point q-mesh, 4,608-point fine k- and q-mesh): 74 min on 60 vCPUs (Intel Xeon).", "Together these used 74 vCPU-hours."]}}